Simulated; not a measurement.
{"formula": "TaMoCo4", "space_group": "F-43m", "property": "optical response and colour of a metal", "method": {"name": "r²SCAN", "program": "dft", "known_error": "In our tests on 21 metals, its reflectance near 633 nm missed the measured one by 4 percentage points in the median, but by 19 to 28 in copper, TiN and AuAl₂, and in an earlier test by 38 in VN."}, "notes": ["The spectrum is that of independent particles, without local fields or spin–orbit coupling. The free electrons' damping isn't calculated, but taken as 0.1 eV. The transitions between bands are smeared by 0.1 eV, and their lifetimes, which would smooth peaks and dips, are left out.", "A reflectance is a flat surface's at normal incidence, and the colour is that of its mirror reflection in daylight. They and ε are means over polarisations. The film is free-standing and has that mean ε, and the sunlight is AM1.5G. The sphere is far smaller than the wavelength, and a value for a range is a mean over photon energy. The dip is the lowest clear local minimum from 390 to 750 nm, and its place is only rough.", "These are the figures of the magnetic order that is given, and can change much with that order. The plasma energy and colour can be far off if the moments are false.", "The lowest plasmon is taken as the first energy at which ε₁ rises through zero with an ε₂ under 2, or under 5 if that zero is sharp. The strongest peak of energy loss can lie far higher. Over 8 eV ε₁ often grazes zero, so the plasmon can be many eV wide, and another zero could have counted. Its energy hasn't been tested against measurement.", "The remaining notes are on the crystal's structure and ground state.", "r²SCAN puts the magnetic metals Cr, Fe and Co too low in energy beside many of their compounds, so one that has been made can seem unstable, most of all where that element is among its competing phases.", "r²SCAN can give a metal moments that are too large, or that the real one lacks, and can choose the wrong order."], "structure": {"cell": {"a": 6.717}, "sites": [["Ta", "4a", 0, 0, 0], ["Mo", "4c", 0.25, 0.25, 0.25], ["Co", "16e", 0.6252, 0.6252, 0.6252]], "relaxed_in": "r²SCAN", "starting_structure": "a calculated one from the Alexandria database"}, "values": {"unscreened_plasma_energy_of_free_electrons_eV": 3.33, "lowest_plasmon_eV": 17.65, "interband_onset_eV": null, "reflectance_percent": {"450 nm": 58, "550 nm": 58, "633 nm": 59, "650 nm": 59}, "permittivity_at_633_nm": {"ε1": -0.14, "ε2": 29}, "dip_in_reflectance": {"wavelength_nm": 480, "reflectance_percent": 56}, "interband_ε2": {"0.5 eV": 92, "0.75 eV": 102, "1 eV": 71, "1.25 eV": 43, "1.5 eV": 30, "2 eV": 28, "3 eV": 24, "5 eV": 10}, "plasmonic_quality_−ε1/ε2_at_633_nm": 0.0, "colour_CIELAB": {"L*": 81, "a*": 1, "b*": 1, "C*": 1}, "sunlight_absorbed_by_an_opaque_piece_percent": 36, "daylight_through_a_10_nm_film_percent": 16, "absorption_of_a_small_sphere_in_water_um2_per_um3": {"400 to 700 nm": 10, "700 to 1350 nm": 3.8}, "mean_interband_ε2_from_800_to_2500_nm": 67}, "ground_state": {"method": "r²SCAN", "program": "dft", "energy_above_hull_meV_per_atom": 47, "magnetic_order": "ferromagnetic"}, "notes_on_the_results": {"notes": ["The mean ε₁ first rises through zero at 0.31 eV, but with an ε₂ of 126 that is too damped to count as a plasmon. The lowest zero that is sharp, or has little loss, is the plasmon at 17.65 eV.", "The mean ε₂ of the transitions between bands is already over 1 at 0.3 eV, the lowest energy that is looked at, so no onset is given. A clear window, in which it stays under 1 just above the plasmon, is looked for only where the plasmon lies under 5 eV.", "The absorption of a small sphere of it in water has no strong, clear peak between 0.5 and 5 eV, but rises to 53 μm² per μm³ by 5 eV. The sphere's plasmon needs ε₁ near −3.5 and a small ε₂."]}, "run_times": {"this_property": ["r²SCAN single point with independent-particle optics (6 atoms, 11×11×11 k-mesh, 108 bands, k·p interpolation between the k-points, spin-polarised): 2.2 min on 4 vCPUs (Intel Xeon)."]}}